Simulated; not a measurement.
{"formula": "MgMnV(PO4)2F2", "space_group": "P1", "property": "relaxed structure and formation energy", "method": {"name": "r²SCAN+U (U = 1.7 eV on Mn and 1 eV on V)", "program": "dft", "known_error": "On oxides and halides with a U in our tests, it missed measured formation enthalpies by 0.03 eV per atom and volumes by 1% on average. Its competing phases and elements may have used any of our builds. Put on one zero, their energies agreed within 0.13 meV per atom in nine of ten, but about one magnetic run in fifty ended in another state."}, "notes": ["A learned potential took the relaxation's first steps, and DFT finished it. No distortion of lower symmetry was looked for, except any that an order of spins or orbitals brings, so the crystal may be unstable against one.", "The hull is built from a list of measured and predicted phases of these elements, in the same method. Most of those were relaxed by a learned potential and then loosely by DFT, which in a few left the potential's cell as it was.", "The energies of the metals with a U, and of O₂, F₂ and Cl₂, each have a shift that is fitted to measured formation enthalpies.", "In our tests on fluorides of Cr and Co, the method favoured the metal's higher valence by about 0.2 eV per metal atom, which bears on the energy above the hull.", "A label such as P1 counts that element's sites, in the structure's order.", "Its gap is called direct or indirect in the zone of the magnetic cell, which is twice as large as the crystal's primitive cell and folds its bands.", "In our tests on oxides, the gap in r²SCAN with a U missed measured ones by 0.5 eV on average, and was about as often too wide as too narrow.", "r²SCAN+U can choose the wrong magnetic order, or give one to a crystal that really has none."], "caution": "Some of these results are doubtful; see the notes after them.", "values": {"formation_energy_eV_per_atom": -2.682, "energy_above_hull_meV_per_atom": 66, "band_gap_eV": 0.68, "gap_is_direct": false, "least_direct_gap_eV": 0.75, "density_g_per_cm3": 3.37, "volume_Å3_per_atom": 11.77, "magnetic_order": "antiferromagnetic", "kind_of_order_is_decided_in_this_method": true, "net_moment_μB_per_formula_unit": 0.0, "dimensions_of_bonding": 3, "is_polar": true, "nearest_neighbours_Å": {"P–O": 1.51, "V–F": 1.85, "Mn–O": 1.88, "Mg–F": 1.91}, "neighbours": {"Mg": "1 F at 1.91 Å and 4 O (2 at 2.03, 1 at 2.06 and 1 at 2.08 Å)", "Mn": "4 O at 1.88 to 1.99 Å and 2 F at 2.07 and 2.25 Å [MnO₄F₂ octahedron, uneven bonds, angles 85 to 95°]", "V": "2 F at 1.85 and 1.99 Å and 4 O at 1.89 to 2.10 Å [VF₂O₄ octahedron, uneven bonds, angles 82 to 98°]", "P1 and P2": "4 O at 1.51 to 1.57 Å", "O1, O7 and O8": "1 P at 1.54 to 1.56 Å, 1 Mg at 2.03 to 2.06 Å and 1 V at 2.02 to 2.10 Å", "O2": "1 P at 1.53 Å and 1 V at 1.89 Å (P–O–V 148°)", "O3, O4 and O5": "1 P at 1.51 to 1.53 Å and 1 Mn at 1.88 to 1.94 Å (P–O–Mn 135 to 144°)", "O6": "1 P at 1.57 Å, 1 Mn at 1.99 Å and 1 Mg at 2.08 Å", "F1": "1 Mg at 1.91 Å, 1 V at 1.99 Å and 1 Mn at 2.25 Å", "F2": "1 V at 1.85 Å and 1 Mn at 2.07 Å (V–F–Mn 133°)"}, "shortest_distances_of_other_pairs_Å": {"Mg–V": 2.97, "Mn–V": 3.6, "Mg–Mn": 3.61}, "lowest_mixture_of_other_formulas": [{"formula": "Mn(VO)2(PO4)2", "space_group": "P2_1/c", "share_of_atoms": 0.333, "formation_energy_eV_per_atom": -2.49, "structure_is_by_analogy": true}, {"formula": "Mn2P2O7", "space_group": "C2/m", "share_of_atoms": 0.244, "formation_energy_eV_per_atom": -2.459}, {"formula": "VP2O7", "space_group": "P-1", "share_of_atoms": 0.222, "formation_energy_eV_per_atom": -2.462, "structure_is_from": "Alexandria"}, {"formula": "MgF2", "space_group": "P4_2/mnm", "share_of_atoms": 0.2, "formation_energy_eV_per_atom": -3.849, "structure_is_from": "the Materials Project"}], "energy_above_that_mixture_meV_per_atom": 66}, "structure": {"cell": {"a": 5.201, "b": 5.268, "c": 7.288, "alpha": 110, "beta": 104.38, "gamma": 97.52}, "sites": [["Mg", "1a", 0, 0, 0], ["Mn", "1a", 0.6005, 0.9441, 0.346], ["V", "1a", 0.0887, 0.433, 0.8224], ["P", "1a", 0.5346, 0.571, 0.5993], ["P", "1a", 0.6379, 0.3192, 0.0753], ["O", "1a", 0.3257, 0.2278, 0.9755], ["O", "1a", 0.3813, 0.5906, 0.7557], ["O", "1a", 0.455, 0.7752, 0.5], ["O", "1a", 0.4623, 0.2745, 0.4367], ["O", "1a", 0.7291, 0.6212, 0.2226], ["O", "1a", 0.7399, 0.1127, 0.1725], ["O", "1a", 0.7948, 0.2718, 0.9156], ["O", "1a", 0.8433, 0.6671, 0.7273], ["F", "1a", 0.2008, 0.7604, 0.088], ["F", "1a", 0.9712, 0.1202, 0.5791]], "relaxed_in": "r²SCAN+U (U = 1.7 eV on Mn and 1 eV on V)", "before_relaxation": {"source": "a calculated one from the Materials Project", "space_group": "P1", "cell": {"a": 5.256, "b": 5.363, "c": 7.442, "alpha": 109.8, "beta": 104.65, "gamma": 96.96}, "sites": [["Mg", "1a", 0, 0, 0], ["Mn", "1a", 0.6036, 0.9428, 0.3511], ["V", "1a", 0.087, 0.4347, 0.8284], ["P", "1a", 0.5312, 0.5689, 0.6015], ["P", "1a", 0.6402, 0.3196, 0.0827], ["O", "1a", 0.3285, 0.2322, 0.982], ["O", "1a", 0.368, 0.5859, 0.7484], ["O", "1a", 0.4541, 0.7738, 0.5038], ["O", "1a", 0.4689, 0.279, 0.4407], ["O", "1a", 0.731, 0.6167, 0.2287], ["O", "1a", 0.7416, 0.1101, 0.1749], ["O", "1a", 0.7974, 0.2751, 0.9253], ["O", "1a", 0.8364, 0.666, 0.7359], ["F", "1a", 0.2058, 0.7657, 0.0908], ["F", "1a", 0.9664, 0.1163, 0.5871]]}}, "notes_on_the_results": {"notes": ["Through its 4 O and 1 F, Mg shares edges with 2 V and 1 P, and corners with 2 Mn and 2 P. Through its 4 O and 2 F, Mn shares corners with 2 Mg, 2 V and 4 P. Through its 4 O and 2 F, V shares edges with 2 Mg, and corners with 2 Mn and 4 P. Through its 4 O, P1 shares corners with 1 Mg, 2 Mn and 2 V. Through its 4 O, P2 shares an edge with 1 Mg, and corners with 1 Mg, 2 Mn and 2 V.", "The formation energy is relative to hcp Mg, Mn's fitted energy, V's fitted energy, black P (measured enthalpies usually start from red P or else from white P, which lies higher), O₂'s fitted energy and F₂'s fitted energy.", "Another structure of this formula, one from the Materials Project in space group P-1, lies 11 meV per atom below the crystal. That structure has a formation energy of −2.693 eV per atom and 11.8 Å³ per atom, and is listed with 15 atoms in its primitive cell. On its own mesh of k-points, that structure's gap is zero in r²SCAN+U (a full calculation may find another magnetic order, and a gap that differs by about 1 eV).", "Occupations of the d shells' natural orbitals, out of 1 for each spin, with U = 1.7 eV on Mn and 1 eV on V: Mn, majority 1.00, 0.99 × 2, 0.98, 0.44 and minority 0.22, 0.11, 0.08, 0.06, 0.05; V, majority 0.99, 0.97, 0.24, 0.19, 0.13 and minority 0.21, 0.18, 0.10, 0.08, 0.07.", "The electrons with a U may settle in several states, and this is the lowest that a search found in this cell."]}, "run_times": {"relaxation_and_ground_state": ["The learned potential PET-OMat, first guess at the structure, which DFT may not use (15 atoms): 11 s on 4 vCPUs (Intel Xeon).", "r²SCAN+U single point, 30 runs (spin-polarised): from 13 s (15 atoms, 60 k-points) to 95 s (30 atoms, 144 k-points) on 16 vCPUs, summing to 15 min.", "r²SCAN+U search for the lowest filling of the orbitals, 2 runs (spin-polarised, light settings): 34 s (30 atoms, 12 k-points) and 2.6 min (15 atoms, 18 k-points) on 4 vCPUs.", "r²SCAN+U relaxation, 4 runs (spin-polarised): from 53 s (15 atoms, 120 k-points, 7 steps) to 3.8 min (30 atoms, 144 k-points, 6 steps) on 16 vCPUs (AMD EPYC), summing to 8.4 min.", "r²SCAN+U single point with band energies, 2 runs (30 atoms, 144 k-points, spin-polarised): 71 s (bands at 52 k-points) and 2.6 min (bands at 225 k-points) on 16 vCPUs (AMD EPYC).", "Together these used 7.3 vCPU-hours."]}}